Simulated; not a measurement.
{"formula": "SrLaRh2N2", "space_group": "P-4m2", "property": "electric field gradients and quadrupole couplings", "method": {"name": "r²SCAN", "program": "dft", "known_error": "In our tests on 74 crystals, 83 quadrupole couplings of various elements lay typically 10% from the measured ones, and within 25% four times in five, though small ones can be far off."}, "notes": ["The gradients are for atoms at rest. Vzz is the tensor's principal value of largest size. A coupling is the size of eQVzz/h, for the isotope's tabulated quadrupole moment Q (Stone, IAEA, INDC(NDS)-0833, 2021)."], "caution": "Some of these results are doubtful; see the notes after them.", "values": {"sites": {"Sr": {"Vzz_1e21_V_per_m2": -3.35, "asymmetry": 0.0, "isotope": "87Sr", "quadrupole_coupling_size_MHz": 24.7, "highest_NQR_line_MHz": 4.12}, "La": {"Vzz_1e21_V_per_m2": -5.7, "asymmetry": 0.0, "isotope": "139La", "quadrupole_coupling_size_MHz": 28.4, "highest_NQR_line_MHz": 6.08}, "Rh": {"Vzz_1e21_V_per_m2": -14.4, "asymmetry": 0.08}, "N": {"Vzz_1e21_V_per_m2": -3.26, "asymmetry": 0.12, "Vzz_axis": "at right angles to c (towards a neighbouring Rh)", "isotope": "14N", "quadrupole_coupling_size_MHz": 1.61, "highest_NQR_line_MHz": 1.26}}}, "structure": {"cell": {"a": 3.802, "c": 7.57}, "sites": [["Sr", "1a", 0, 0, 0], ["La", "1d", 0, 0, 0.5], ["Rh", "2f", 0.5, 0.5, 0.2612], ["N", "2g", 0, 0.5, 0.2589]], "relaxed_in": "r²SCAN", "starting_structure": "a calculated one from the Open Quantum Materials Database"}, "ground_state": {"method": "r²SCAN", "program": "dft", "energy_above_hull_meV_per_atom": 0, "magnetic_order": "none"}, "notes_on_the_results": {"notes": ["Among the atoms of N, Vzz lies along 2 different directions.", "By Löwdin's projections, N's p orbital along the axis of Vzz holds 1.43 electrons, and the two across it 1.33 each on average. These counts move charge from anions to cations, so they compare only between sites with like neighbours, and to about 0.03 electron. In our tests an imbalance of under 0.2 electron followed the gradient poorly.", "At Sr, La and Rh, a coarser mesh of k-points may change the gradient by up to a quarter, or by 0.04 × 10²¹ V/m² where it is small."]}, "run_times": {"this_property": ["r²SCAN single point with electric field gradients (6 atoms, 3,584 k-points): 17 s on 16 vCPUs (AMD EPYC).", "r²SCAN single point with electric field gradients (6 atoms, 1,690 k-points): 32 s on 4 vCPUs (AMD EPYC).", "r²SCAN single point (6 atoms, 810 k-points): 20 s on 4 vCPUs (AMD EPYC).", "Together these used 8.0 vCPU-minutes."]}}